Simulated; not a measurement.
{"material": "amorphous SiO₂/largely crystalline HfO₂ with an oxide layer of 50% Ti and 50% U", "family": "dipole layers between amorphous silica and largely crystalline hafnia", "design": {"dopant": "U", "codopant": "Ti", "share": 50}, "added_cations_1e14_per_cm2": {"Ti": 3.63, "U": 3.63}, "method": "Learned potentials made this structure. NEP89 quenched the two films, and PET-MAD relaxed them, and then, with every mass set to 25 u, melted the middle of the stack at 5000 K, held it at 3200 K for 4.5 ps, cooled it to 1400 K in 9 ps and then to 100 K, and relaxed it. r²SCAN at 500 eV (PAW, Γ point, dipole correction) then relaxed it for up to 12 steps, towards 0.12 eV/Å. Atoms tagged 0 stayed where the potentials put them, and those tagged 2 moved as one body. The undoped stacks' and crystalline oxides' values were calculated beforehand in the DFT code, with the same PAW files. A threshold shift is the vacuum step of a blank, which is the same stack with a layer of HfO₂, less this stack's.", "check_against_measurements": "This method missed its check: for six elements, differences between mean shifts were 0.32 V off, where 0.25 was allowed and predicting no change gives 0.44. That supports a large change's direction, and not its size. The other quantities are unchecked. Measured with Ti alone, in other stacks: about +0.25 V for 1 nm of its oxide (Maeng et al., Applied Physics Letters 96, 082905, 2010). No measured shift was compared for U.", "limits": "There is no silicon channel, gate metal or fixed charge, and the layer was put at the interface by hand. The potentials have no explicit long-range electrostatics. PET-MAD's energies favour large dipoles more than r²SCAN's do, so it probably exaggerates differences between layers. The slab's free faces can set its gap. The melt's height is fixed by an assumed volume for each oxide, which the added thickness mostly repeats.", "note": "This is one small glass. Its step scatters from glass to glass by 0.6 to 1.2 V, depending on the layer, so only the mean of many is a prediction. A state's shares are as the DFT code divides it among the atoms, and another division would give other shares.", "zero_of_the_shifts": "The blank only adds HfO₂ to HfO₂, which should shift nothing, yet its vacuum step lies 0.26 ± 0.05 V from that of the stack with no layer, for an unknown cause. So the zero of these shifts is unsure by about that much, and those from the blank were mostly more negative than the measured ones. This layer's mean shift is negative from the blank and positive from the stack with no layer, so the calculation doesn't show which way it moves a threshold.", "threshold_shift_of_all_cells_V": {"mean": -0.193, "standard_error": 0.068, "cells": 116, "mean_from_the_stack_with_no_layer": 0.072}, "left_out_of_the_mean_because": "the gap was under 0.2 eV", "r2SCAN": {"vacuum_step_hafnia_less_silica_eV": -2.519, "slab_gap_eV": 0.022, "highest_filled_state_shares": {"O": 0.96, "Si": 0.04, "Hf": 0.0, "Ti": 0.0, "U": 0.0}, "lowest_empty_state_shares": {"O": 0.11, "Si": 0.0, "Hf": 0.0, "Ti": 0.0, "U": 0.88}, "threshold_shift_V": 1.752, "largest_force_left_eV_per_angstrom": 0.116, "dopants": {"Ti": {"effective_coordination_number": 3.87, "oxygen_bond_angstrom": 1.836, "share_of_its_oxygens_on_Si": 0.5, "share_of_its_oxygens_on_Hf": 0.36}, "U": {"effective_coordination_number": 3.7, "oxygen_bond_angstrom": 1.96, "share_of_its_oxygens_on_Si": 0.13, "share_of_its_oxygens_on_Hf": 0.4}}, "Si_O_Si_bridges": 43, "oxygens_on_one_Si": 10, "O_O_bonds": 0}, "structure_from_the_learned_potentials": {"cell_angstrom": [10.5, 10.5, 30.0], "elements": "O Si Si O O Si Si O O Si O O O O O O Si Si O O O O O Si O O O O O Si O O Si Si Si O O O O O Si O Si O O Si O Si O O O O O O Si Si Si O Si O Si O O O O O Si Si Si O O O O O Hf O O O O O Hf O Hf O Hf O O O O Hf O O O O O Hf O Hf Hf O Hf O O Hf Hf O O O O Hf O O Hf O O Hf Hf O Hf Hf O Hf Hf O O O Hf O O O O Hf O Hf O O Hf Hf O O O O O O O O O O O Ti O U U O O O O O U Ti U O O O O O O O Ti O O Ti", "tags": "1000100101101101111100110000111110100111001011001001100111001011001001112222122121212212112222211222212112121122122112121111112121122112221111111111111111111111111111111111", "positions_angstrom": [[1.397, 4.814, 10.177], [0.858, 0.258, 6.718], [0.683, 7.931, 6.37], [0.767, 7.976, 8.001], [6.085, 0.266, 11.864], [5.648, 7.048, 6.625], [1.409, 3.101, 6.783], [6.754, 6.519, 14.438], [6.904, 7.275, 5.573], [3.973, 2.799, 11.024], [0.805, 0.996, 11.4], [8.52, 2.298, 8.246], [7.646, 2.051, 13.256], [5.541, 2.706, 11.484], [2.857, 6.079, 8.09], [3.382, 1.314, 10.613], [1.764, 8.865, 13.117], [6.743, 1.729, 11.934], [6.568, 8.347, 12.48], [2.06, 9.362, 10.251], [10.346, 3.455, 6.525], [1.143, 9.414, 5.836], [3.197, 3.178, 12.394], [9.626, 9.177, 11.4], [4.306, 6.373, 5.969], [8.108, 4.556, 7.024], [7.948, 8.412, 7.657], [8.141, 2.042, 5.773], [8.942, 10.464, 12.052], [8.146, 3.019, 9.601], [9.932, 5.845, 11.43], [2.638, 7.548, 12.874], [6.419, 6.774, 12.859], [8.178, 8.204, 6.037], [5.947, 9.272, 11.277], [1.36, 10.481, 8.241], [1.685, 6.778, 5.842], [3.815, 3.955, 9.89], [6.464, 9.339, 9.716], [0.37, 8.741, 12.342], [8.206, 0.493, 6.326], [6.148, 6.028, 7.773], [0.032, 4.442, 10.901], [6.993, 0.261, 7.421], [10.299, 8.202, 17.017], [2.251, 0.261, 11.11], [1.627, 2.932, 8.37], [8.802, 3.104, 6.849], [10.025, 9.424, 9.854], [5.395, 8.51, 7.354], [6.852, 3.969, 9.275], [9.458, 3.907, 9.823], [4.875, 6.371, 12.611], [9.749, 0.4, 6.84], [2.838, 5.842, 6.496], [2.826, 5.237, 9.55], [8.526, 6.427, 10.91], [7.343, 5.865, 11.889], [6.639, 9.308, 8.09], [1.596, 1.596, 6.15], [2.992, 3.084, 13.979], [2.412, 4.269, 6.21], [4.454, 8.646, 11.219], [7.964, 1.999, 10.834], [9.667, 7.594, 5.847], [8.064, 9.692, 5.331], [3.798, 7.258, 11.772], [0.899, 9.18, 9.092], [7.376, 5.182, 8.342], [8.21, 6.163, 9.346], [10.403, 3.34, 12.082], [3.303, 6.449, 10.511], [4.585, 6.677, 22.857], [4.255, 8.426, 24.668], [3.106, 10.176, 24.242], [7.063, 4.927, 24.622], [8.378, 4.778, 20.323], [9.508, 8.429, 24.665], [7.106, 10.18, 22.662], [3.849, 7.008, 15.765], [0.442, 1.427, 23.136], [0.837, 6.815, 18.91], [5.699, 4.926, 23.144], [9.306, 2.435, 16.651], [3.109, 3.176, 24.24], [1.811, 4.932, 24.618], [2.628, 8.997, 17.672], [7.112, 6.671, 22.66], [6.018, 3.274, 18.945], [6.786, 10.011, 17.276], [4.582, 3.177, 22.849], [4.581, 10.179, 22.858], [9.833, 6.68, 22.852], [1.81, 1.427, 24.608], [9.507, 4.932, 24.669], [1.78, 10.217, 20.621], [3.139, 8.587, 20.501], [8.362, 6.677, 24.245], [5.697, 1.429, 23.147], [9.505, 1.422, 24.664], [8.36, 3.178, 24.25], [3.466, 6.638, 18.816], [1.857, 3.181, 22.656], [1.94, 3.132, 20.46], [4.572, 4.852, 19.281], [7.112, 3.177, 22.664], [0.775, 1.498, 21.078], [9.833, 3.181, 22.86], [4.368, 3.212, 14.832], [9.911, 1.476, 18.343], [9.826, 10.177, 22.847], [7.066, 8.426, 24.614], [10.008, 5.182, 19.255], [1.857, 10.174, 22.655], [1.861, 6.676, 22.656], [7.246, 3.066, 20.548], [7.15, 6.529, 20.569], [4.251, 1.431, 24.668], [4.772, 8.316, 19.319], [3.109, 6.676, 24.243], [3.451, 3.15, 19.033], [4.846, 1.54, 19.259], [2.112, 6.739, 20.506], [3.132, 4.952, 20.726], [0.686, 5.012, 20.928], [9.44, 7.634, 14.213], [0.448, 4.931, 23.141], [5.327, 8.521, 17.277], [1.814, 8.429, 24.612], [7.505, 0.507, 15.682], [0.564, 8.428, 20.912], [8.36, 10.176, 24.244], [7.063, 1.431, 24.623], [9.953, 8.619, 18.945], [5.922, 8.125, 20.949], [4.253, 4.922, 24.663], [0.446, 8.43, 23.137], [5.695, 8.428, 23.144], [1.846, 4.168, 14.289], [5.826, 1.667, 21.001], [5.876, 4.91, 20.98], [8.547, 10.037, 18.281], [6.939, 3.223, 15.681], [0.806, 0.863, 16.694], [9.814, 5.316, 17.262], [1.106, 6.384, 15.625], [5.621, 10.16, 19.063], [7.565, 8.284, 16.306], [2.581, 10.179, 12.611], [5.339, 3.043, 16.354], [10.093, 1.409, 14.194], [8.841, 6.801, 15.664], [0.468, 4.056, 15.856], [8.763, 7.137, 19.538], [0.395, 3.239, 19.033], [9.536, 4.654, 14.776], [5.345, 1.353, 17.169], [0.502, 10.356, 19.071], [5.613, 6.596, 16.407], [9.836, 1.594, 12.293], [1.889, 7.668, 16.689], [7.351, 5.813, 16.833], [1.532, 9.18, 14.737], [5.947, 6.549, 18.919], [3.151, 1.072, 20.229], [4.836, 4.722, 17.12], [8.596, 7.984, 11.202], [1.888, 3.964, 16.944], [1.086, 0.568, 15.041], [2.389, 1.658, 14.513], [8.523, 1.944, 19.632], [8.201, 1.988, 15.118]]}, "structure_after_r2SCAN": {"cell_angstrom": [10.5, 10.5, 30.0], "elements": "O Si Si O O Si Si O O Si O O O O O O Si Si O O O O O Si O O O O O Si O O Si Si Si O O O O O Si O Si O O Si O Si O O O O O O Si Si Si O Si O Si O O O O O Si Si Si O O O O O Hf O O O O O Hf O Hf O Hf O O O O Hf O O O O O Hf O Hf Hf O Hf O O Hf Hf O O O O Hf O O Hf O O Hf Hf O Hf Hf O Hf Hf O O O Hf O O O O Hf O Hf O O Hf Hf O O O O O O O O O O O Ti O U U O O O O O U Ti U O O O O O O O Ti O O Ti", "tags": "1000100101101101111100110000111110100111001011001001100111001011001001112222122121212212112222211222212112121122122112121111112121122112221111111111111111111111111111111111", "positions_angstrom": [[1.326, 4.806, 10.164], [0.858, 0.258, 6.718], [0.683, 7.931, 6.37], [0.767, 7.976, 8.001], [5.977, 0.296, 11.832], [5.648, 7.048, 6.625], [1.409, 3.101, 6.783], [6.578, 6.587, 14.398], [6.904, 7.275, 5.573], [3.864, 2.864, 10.963], [0.678, 1.039, 11.331], [8.52, 2.298, 8.246], [7.429, 2.185, 13.181], [5.432, 2.744, 11.384], [2.857, 6.079, 8.09], [3.263, 1.388, 10.561], [1.691, 8.987, 13.127], [6.606, 1.766, 11.851], [6.482, 8.375, 12.442], [2.016, 9.404, 10.285], [10.346, 3.455, 6.525], [1.143, 9.414, 5.836], [3.094, 3.254, 12.331], [9.568, 9.192, 11.384], [4.306, 6.373, 5.969], [8.108, 4.556, 7.024], [7.948, 8.412, 7.657], [8.141, 2.042, 5.773], [8.849, 10.477, 12.016], [8.125, 3.013, 9.59], [9.881, 5.858, 11.455], [2.6, 7.698, 12.891], [6.308, 6.801, 12.796], [8.178, 8.204, 6.037], [5.874, 9.301, 11.239], [1.36, 10.481, 8.241], [1.685, 6.778, 5.842], [3.77, 4.05, 9.868], [6.454, 9.35, 9.71], [0.292, 8.8, 12.374], [8.206, 0.493, 6.326], [6.148, 6.028, 7.773], [-0.008, 4.453, 10.949], [6.993, 0.261, 7.421], [9.945, 8.433, 16.866], [2.149, 0.338, 11.088], [1.627, 2.932, 8.37], [8.802, 3.104, 6.849], [10.009, 9.405, 9.845], [5.395, 8.51, 7.354], [6.852, 3.969, 9.275], [9.43, 3.869, 9.891], [4.775, 6.401, 12.507], [9.749, 0.4, 6.84], [2.838, 5.842, 6.496], [2.742, 5.288, 9.548], [8.48, 6.436, 10.918], [7.273, 5.887, 11.876], [6.639, 9.308, 8.09], [1.596, 1.596, 6.15], [2.817, 3.314, 13.899], [2.412, 4.269, 6.21], [4.376, 8.701, 11.168], [7.888, 1.979, 10.807], [9.667, 7.594, 5.847], [8.064, 9.692, 5.331], [3.69, 7.338, 11.739], [0.899, 9.18, 9.092], [7.376, 5.182, 8.342], [8.212, 6.155, 9.35], [10.372, 3.379, 12.162], [3.095, 6.536, 10.518], [4.159, 7.002, 22.695], [3.829, 8.751, 24.506], [2.681, 10.502, 24.08], [6.638, 5.252, 24.46], [7.96, 5.093, 20.136], [9.082, 8.754, 24.503], [6.681, 10.505, 22.501], [3.634, 7.312, 15.614], [0.017, 1.752, 22.974], [0.434, 7.088, 18.769], [5.274, 5.251, 22.982], [9.097, 2.687, 16.443], [2.684, 3.501, 24.078], [1.386, 5.257, 24.456], [2.202, 9.319, 17.684], [6.687, 6.996, 22.499], [5.609, 3.596, 18.738], [6.371, 10.301, 17.159], [4.157, 3.502, 22.687], [4.155, 10.504, 22.696], [9.408, 7.005, 22.69], [1.384, 1.752, 24.446], [9.081, 5.257, 24.507], [1.362, 10.525, 20.467], [2.718, 8.886, 20.402], [7.937, 7.002, 24.083], [5.272, 1.754, 22.985], [9.079, 1.748, 24.502], [7.935, 3.503, 24.088], [3.037, 6.959, 18.639], [1.431, 3.506, 22.494], [1.542, 3.436, 20.305], [4.163, 5.18, 19.106], [6.687, 3.502, 22.502], [0.359, 1.817, 20.921], [9.407, 3.506, 22.698], [4.16, 3.371, 14.801], [9.574, 1.801, 18.194], [9.401, 10.502, 22.685], [6.64, 8.752, 24.452], [9.613, 5.478, 19.082], [1.431, 10.499, 22.493], [1.436, 7.001, 22.494], [6.834, 3.396, 20.359], [6.748, 6.849, 20.407], [3.826, 1.756, 24.506], [4.335, 8.667, 19.208], [2.683, 7.001, 24.081], [3.06, 3.484, 18.878], [4.433, 1.845, 19.106], [1.683, 7.05, 20.369], [2.72, 5.283, 20.559], [0.254, 5.331, 20.775], [9.162, 7.879, 14.236], [0.022, 5.256, 22.979], [4.832, 8.89, 17.174], [1.388, 8.754, 24.45], [7.167, 0.718, 15.569], [0.146, 8.738, 20.756], [7.935, 10.501, 24.082], [6.638, 1.756, 24.461], [9.538, 8.925, 18.77], [5.515, 8.438, 20.807], [3.828, 5.248, 24.501], [0.021, 8.755, 22.975], [5.27, 8.753, 22.982], [1.792, 4.542, 14.129], [5.4, 2.015, 20.832], [5.463, 5.234, 20.798], [8.129, 10.295, 18.137], [6.731, 3.454, 15.62], [0.492, 1.014, 16.598], [9.596, 5.5, 17.054], [0.959, 6.57, 15.633], [5.22, 10.471, 18.977], [7.024, 8.503, 16.199], [2.467, 10.332, 12.626], [5.137, 3.356, 16.319], [9.83, 1.479, 14.116], [8.583, 6.972, 15.64], [0.247, 4.239, 15.528], [8.361, 7.437, 19.377], [0.032, 3.549, 18.898], [9.351, 4.97, 14.531], [5.049, 1.633, 17.07], [0.064, 10.662, 18.95], [5.382, 6.999, 16.337], [9.699, 1.628, 12.203], [1.643, 7.918, 16.666], [7.192, 6.104, 16.824], [1.414, 9.33, 14.736], [5.54, 6.911, 18.752], [2.716, 1.389, 20.039], [4.558, 5.115, 16.953], [8.547, 7.991, 11.214], [1.526, 3.815, 16.679], [0.844, 0.731, 14.97], [2.011, 2.005, 14.47], [8.09, 2.3, 19.377], [7.927, 2.157, 15.001]]}, "run_times": ["melt and quench of 2 cells with the learned potential PET-MAD, 64 runs (172 atoms): 2,239 to 7,518 s each on 4 vCPUs (AMD EPYC, Intel Xeon).", "r²SCAN relaxation, 127 runs (172 atoms): 419 to 7,161 s each on 16 vCPUs (AMD EPYC, Intel Xeon).", "HSE06 single point, 3 runs (172 atoms): 728 to 854 s each on 16 vCPUs (AMD EPYC)."]}